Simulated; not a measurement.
{"formula": "Sc6NiCu", "space_group": "I4/mmm", "property": "magnetic moments under pressure", "method": {"name": "r²SCAN, from cells of slightly less and more volume with the shape and atoms relaxed, at 0 K", "program": "dft", "known_error": "In our tests of r²SCAN on three strongly magnetic metals, the net moment's fall with pressure was within 12% of the measured one in two of them, but three times too small in YFe₂, and in 29 crystals whose d ln m/d ln V was 1 or more, another meta-GGA found no magnetic order in half, and typically differed by a factor of two in the rest."}, "notes": ["The remaining notes are on the crystal's structure and ground state.", "r²SCAN can give a metal moments that are too large, or that the real one lacks, and can choose the wrong order."], "caution": "The crystal's structure or ground state is in some doubt; see the notes after the results.", "structure": {"cell": {"a": 4.565, "c": 15.983}, "sites": [["Sc", "4e", 0, 0, 0.2498], ["Sc", "8g", 0, 0.5, 0.0971], ["Ni", "2a", 0, 0, 0], ["Cu", "2b", 0, 0, 0.5]], "relaxed_in": "r²SCAN", "starting_structure": "a calculated one from the Alexandria database"}, "values": {"log_moment_slope_with_log_volume": -0.54, "hydrostatic_bulk_modulus_GPa": 68.4}, "ground_state": {"method": "r²SCAN", "program": "dft", "energy_above_hull_meV_per_atom": 68, "magnetic_order": "antiferromagnetic", "kind_of_order_is_decided_in_this_method": false}, "notes_on_the_results": {"notes": ["With 2% less and more volume (steps of 0.02 in ln V), and the shape and atoms relaxed, in the same magnetic order, the pressure changes by +1.40 and −1.33 GPa, which is a bulk modulus of 68.4 GPa. Each 1% of volume changes a by 0.22% and c by 0.56%.", "The integral of the spin density's size, which is 0.45 μB per atom, changes by +1.05% when squeezed and by −1.12% when stretched, so d ln m/d ln V is −0.54.", "The remaining notes are on the crystal's structure and ground state.", "The magnetic order is undecided, since the lowest states are too close to rank with confidence."]}, "run_times": {"this_property": ["r²SCAN relaxation in a fixed cell, 7 runs (16 atoms, 256 k-points, spin-polarised): from 23 s (1 step) to 71 s (3 steps) on 16 vCPUs, summing to 5.7 min."]}}